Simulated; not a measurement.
{"series": "Core levels of the products of the adsorption of the hydrides of Si, P, S and Cl on bare Co(0001)", "what_changes": "the element", "about": "These values are gathered from the members' own records, and the series may have further members that aren't given here. A pair of members is compared in the methods that have both. The methods disagree on it if two put it in opposite orders, each by more than any stated margin, and it's otherwise too close to tell if one is within that margin. Signs are counted likewise. A percentage is null where the mean size is within the margin. Agreement between methods doesn't show that they're right.", "quantities": [{"quantity": "shift of the named atom's line from the free molecule's, in eV", "methods_and_checks": ["Plane-wave PAW DFT in VASP 6.6.1, as the difference of total energies with and without a core hole, corrected on a surface for the hole's periodic images. Each functional takes the same structure, which r²SCAN+rVV10 in our DFT code relaxed, mostly from a learned potential's proposal. Each element's binding energies are tied to one measured line, so the functionals' agreement on their size shows little, and it's their changes between members that test them. The runs have a frozen core, and on our test molecules r²SCAN's 2p shifts of Al, Si, P and S were on average 6 to 7% larger than all-electron PySCF's, by up to 0.6 eV, and some metals' were off by as large a share or more. A small shift whose initial- and final-state parts nearly cancel can be off by a larger one. A member with unlike atoms of an element gives the sort that its note names. Unless the quantity names an element, that atom can be of another element from one member to the next, as the one that binds comes first. Outside metals each face has its own zero, its vacuum level, so a change of binding energy between faces includes that of their potentials, and spectra wouldn't show it as it stands. Members can differ in their site and coverage, and their own records have the known errors."], "members": [{"member": "SiH4", "note": "2p3/2 of Si in SiH3, bonded to 3 H, and to 3 Co of the surface; counted from free SiH4's Si bonded to 4 H; its sort is unchecked against measurements", "r²SCAN": -2.43, "RPBE": -2.59, "PBEsol": -2.24}, {"member": "PH3", "note": "2p3/2 of P in PH2, bonded to 2 H, and to 3 Co of the surface; counted from free PH3's P bonded to 3 H; its sort is unchecked against measurements", "r²SCAN": -2.6, "RPBE": -2.75, "PBEsol": -2.37}, {"member": "H2S", "note": "2p3/2 of S, bonded to 3 Co of the surface; counted from free H2S's S bonded to 2 H", "r²SCAN": -4.38, "RPBE": -4.43, "PBEsol": -3.98}, {"member": "HCl", "note": "2p3/2 of Cl, bonded to 3 Co of the surface; counted from free HCl's Cl bonded to H", "r²SCAN": -3.69, "RPBE": -3.87, "PBEsol": -3.54}], "agreement": {"margin": 0.1, "all methods": {"on_each_member's_sign": {"agree": 4, "disagree": 0}, "on_each_pair's_order": {"agree": 6, "disagree": 0}}, "RPBE against r²SCAN": {"on_each_member's_sign": {"agree": 4, "disagree": 0}, "on_each_pair's_order": {"agree": 6, "disagree": 0}, "mean_difference": -0.135, "mean_absolute_difference_as_percent_of_the_mean_size": 4.1, "mean_absolute_difference_in_changes_between_members_as_percent_of_their_mean_size": 5.8}, "PBEsol against r²SCAN": {"on_each_member's_sign": {"agree": 4, "disagree": 0}, "on_each_pair's_order": {"agree": 6, "disagree": 0}, "mean_difference": 0.242, "mean_absolute_difference_as_percent_of_the_mean_size": 7.4, "mean_absolute_difference_in_changes_between_members_as_percent_of_their_mean_size": 11.4}}}, {"quantity": "shift from the substrate's own line, of a surface atom that the species has changed, in eV", "methods_and_checks": ["Plane-wave PAW DFT in VASP 6.6.1, as the difference of total energies with and without a core hole, corrected on a surface for the hole's periodic images. Each functional takes the same structure, which r²SCAN+rVV10 in our DFT code relaxed, mostly from a learned potential's proposal. Each element's binding energies are tied to one measured line, so the functionals' agreement on their size shows little, and it's their changes between members that test them. The runs have a frozen core, and on our test molecules r²SCAN's 2p shifts of Al, Si, P and S were on average 6 to 7% larger than all-electron PySCF's, by up to 0.6 eV, and some metals' were off by as large a share or more. A small shift whose initial- and final-state parts nearly cancel can be off by a larger one. A member with unlike atoms of an element gives the sort that its note names. Unless the quantity names an element, that atom can be of another element from one member to the next, as the one that binds comes first. Outside metals each face has its own zero, its vacuum level, so a change of binding energy between faces includes that of their potentials, and spectra wouldn't show it as it stands. Members can differ in their site and coverage, and their own records have the known errors."], "members": [{"member": "SiH4", "note": "2p3/2 of surface Co bonded to H and 9 Co, and to Si of the species; its own record has a doubt; its sort is unchecked against measurements", "r²SCAN": 0.04, "RPBE": 0.02, "PBEsol": 0.0}, {"member": "PH3", "note": "2p3/2 of surface Co bonded to 9 Co, and to P of the species; its own record has a doubt; its sort is unchecked against measurements", "r²SCAN": -0.04, "RPBE": -0.05, "PBEsol": -0.07}, {"member": "H2S", "note": "2p3/2 of surface Co bonded to 9 Co, and to S of the species; its own record has a doubt", "r²SCAN": -0.02, "RPBE": -0.04, "PBEsol": -0.05}, {"member": "HCl", "note": "2p3/2 of surface Co bonded to 9 Co, and to Cl of the species; its own record has a doubt", "r²SCAN": -0.14, "RPBE": -0.19, "PBEsol": -0.2}], "agreement": {"margin": 0.1, "all methods": {"on_each_member's_sign": {"agree": 1, "disagree": 0, "too_close_to_tell": 3}, "on_each_pair's_order": {"agree": 2, "disagree": 0, "too_close_to_tell": 4}}, "RPBE against r²SCAN": {"on_each_member's_sign": {"agree": 1, "disagree": 0, "too_close_to_tell": 3}, "on_each_pair's_order": {"agree": 2, "disagree": 0, "too_close_to_tell": 4}, "mean_difference": -0.025, "mean_absolute_difference_as_percent_of_the_mean_size": null, "mean_absolute_difference_in_changes_between_members_as_percent_of_their_mean_size": null}, "PBEsol against r²SCAN": {"on_each_member's_sign": {"agree": 1, "disagree": 0, "too_close_to_tell": 3}, "on_each_pair's_order": {"agree": 2, "disagree": 0, "too_close_to_tell": 4}, "mean_difference": -0.04, "mean_absolute_difference_as_percent_of_the_mean_size": null, "mean_absolute_difference_in_changes_between_members_as_percent_of_their_mean_size": null}}}]}